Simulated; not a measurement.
{"series": "On NiCl₂(10-14), one Ni atom takes one C₂H₅ after another", "what_changes": "their number", "about": "These values are gathered from the members' own records, and the series may have further members that aren't given here. A pair of members is compared in the methods that have both. The methods disagree on it if two put it in opposite orders, each by more than any stated margin, and it's otherwise too close to tell if one is within that margin. Signs are counted likewise. A percentage is null where the mean size is within the margin. Agreement between methods doesn't show that they're right.", "quantities": [{"quantity": "the energy to take up the last ligand from its acid, in eV", "methods_and_checks": ["A model of a step in thermal atomic layer etching. Materials and reagents are varied systematically, so this pair needn't be a known or workable etch. Each value is the energy of its equation's right side less the left, so a large positive one is a very unfavourable step. What isn't in square brackets is a gas. Each gas is the one written molecule, though some would condense or form dimers, as those of Al and Ga do strongly. Plane-wave PAW DFT, with no zero-point terms. Learned potentials proposed the structures, r²SCAN+rVV10 converged them, and any other method is a single point on those. RPBE has no dispersion term, so can put a state that dispersion binds, as it does a large adsorbed molecule, far too high. This sort missed our check against the temperatures at which chlorosilanes and TiCl₄ begin to etch fluoride powders, which tests only an order. Over 17 cases, the energy of an atom's whole removal from one flat face in r²SCAN+rVV10 put 28 of 38 like pairs (74%) in the measured order, where the mark was 75% and chance gives 50%. Those cases rest on seven slabs, and no other ligand or sort of surface was tested. With two or more ligands on the atom, one search alone can miss a far lower form. "], "members": [{"member": "1", "note": "[surface] + C₂H₆ → [Ni with 1 C₂H₅] + HCl. In r²SCAN+rVV10 another spin of the surface lies within 0.3 eV, which the other methods didn't calculate and may prefer. HSE06-D3(BJ), RPBE and rev-vdW-DF2 are less sure here.", "HSE06-D3(BJ)": 2.52}, {"member": "2", "note": "[Ni with 1 C₂H₅] + C₂H₆ → [Ni with 2 C₂H₅] + HCl. In r²SCAN+rVV10 another spin of the surface lies within 0.3 eV, which the other methods didn't calculate and may prefer. The Ni ion's spin changes, on which methods differ much. HSE06-D3(BJ), RPBE and rev-vdW-DF2 are less sure here. Its own record lists a doubt.", "r²SCAN+rVV10": 1.78, "HSE06-D3(BJ)": 2.3, "rev-vdW-DF2": 1.06, "RPBE": 1.08}]}, {"quantity": "the energy for the atom to leave with its ligands, in eV", "methods_and_checks": ["A model of a step in thermal atomic layer etching. Materials and reagents are varied systematically, so this pair needn't be a known or workable etch. Each value is the energy of its equation's right side less the left, so a large positive one is a very unfavourable step. What isn't in square brackets is a gas. Each gas is the one written molecule, though some would condense or form dimers, as those of Al and Ga do strongly. Plane-wave PAW DFT, with no zero-point terms. Learned potentials proposed the structures, r²SCAN+rVV10 converged them, and any other method is a single point on those. RPBE has no dispersion term, so can put a state that dispersion binds, as it does a large adsorbed molecule, far too high. This sort missed our check against the temperatures at which chlorosilanes and TiCl₄ begin to etch fluoride powders, which tests only an order. Over 17 cases, the energy of an atom's whole removal from one flat face in r²SCAN+rVV10 put 28 of 38 like pairs (74%) in the measured order, where the mark was 75% and chance gives 50%. Those cases rest on seven slabs, and no other ligand or sort of surface was tested. With two or more ligands on the atom, one search alone can miss a far lower form. "], "members": [{"member": "1", "note": "[Ni with 1 C₂H₅] → [vacancy] + NiCl(C₂H₅). In r²SCAN+rVV10 another spin of the surface lies within 0.3 eV, which the other methods didn't calculate and may prefer. In r²SCAN+rVV10 another spin of NiCl(C₂H₅) lies within 0.3 eV, which the other methods didn't calculate and may prefer. The Ni ion's spin changes, on which methods differ much. HSE06-D3(BJ), RPBE and rev-vdW-DF2 are less sure here.", "r²SCAN+rVV10": 2.57, "HSE06-D3(BJ)": 2.68, "rev-vdW-DF2": 1.79, "RPBE": 0.28}, {"member": "2", "note": "[Ni with 2 C₂H₅] → [vacancy] + Ni(C₂H₅)₂. RPBE and rev-vdW-DF2 are less sure here. Its own record lists a doubt.", "r²SCAN+rVV10": 2.15, "HSE06-D3(BJ)": 1.87, "rev-vdW-DF2": 2.05, "RPBE": 0.66}], "agreement": {"margin": 0.03, "all methods but RPBE": {"on_each_member's_sign": {"agree": 2, "disagree": 0}, "on_each_pair's_order": {"agree": 0, "disagree": 1}}, "all methods": {"on_each_member's_sign": {"agree": 2, "disagree": 0}, "on_each_pair's_order": {"agree": 0, "disagree": 1}}, "HSE06-D3(BJ) against r²SCAN+rVV10": {"on_each_member's_sign": {"agree": 2, "disagree": 0}, "on_each_pair's_order": {"agree": 1, "disagree": 0}, "mean_difference": -0.085, "mean_absolute_difference_as_percent_of_the_mean_size": 8.3, "mean_absolute_difference_in_changes_between_members_as_percent_of_their_mean_size": 92.9}, "rev-vdW-DF2 against r²SCAN+rVV10": {"on_each_member's_sign": {"agree": 2, "disagree": 0}, "on_each_pair's_order": {"agree": 0, "disagree": 1}, "mean_difference": -0.44, "mean_absolute_difference_as_percent_of_the_mean_size": 18.6, "mean_absolute_difference_in_changes_between_members_as_percent_of_their_mean_size": 161.9}, "RPBE against r²SCAN+rVV10": {"on_each_member's_sign": {"agree": 2, "disagree": 0}, "on_each_pair's_order": {"agree": 0, "disagree": 1}, "mean_difference": -1.89, "mean_absolute_difference_as_percent_of_the_mean_size": 80.1, "mean_absolute_difference_in_changes_between_members_as_percent_of_their_mean_size": 190.5}}}, {"quantity": "the energy of the whole removal from this site, in eV", "methods_and_checks": ["A model of a step in thermal atomic layer etching. Materials and reagents are varied systematically, so this pair needn't be a known or workable etch. Each value is the energy of its equation's right side less the left, so a large positive one is a very unfavourable step. What isn't in square brackets is a gas. Each gas is the one written molecule, though some would condense or form dimers, as those of Al and Ga do strongly. Plane-wave PAW DFT, with no zero-point terms. Learned potentials proposed the structures, r²SCAN+rVV10 converged them, and any other method is a single point on those. RPBE has no dispersion term, so can put a state that dispersion binds, as it does a large adsorbed molecule, far too high. This sort missed our check against the temperatures at which chlorosilanes and TiCl₄ begin to etch fluoride powders, which tests only an order. Over 17 cases, the energy of an atom's whole removal from one flat face in r²SCAN+rVV10 put 28 of 38 like pairs (74%) in the measured order, where the mark was 75% and chance gives 50%. Those cases rest on seven slabs, and no other ligand or sort of surface was tested. With two or more ligands on the atom, one search alone can miss a far lower form. "], "members": [{"member": "1", "note": "[surface] + C₂H₆ → [vacancy] + NiCl(C₂H₅) + HCl. In r²SCAN+rVV10 another spin of NiCl(C₂H₅) lies within 0.3 eV, which the other methods didn't calculate and may prefer. The Ni ion's spin changes, on which methods differ much. RPBE and rev-vdW-DF2 are less sure here.", "r²SCAN+rVV10": 5.04, "HSE06-D3(BJ)": 5.2, "rev-vdW-DF2": 3.82, "RPBE": 2.75, "ωB97M-V": 5.35}, {"member": "2", "note": "[surface] + 2 C₂H₆ → [vacancy] + Ni(C₂H₅)₂ + 2 HCl. The Ni ion's spin changes, on which methods differ much. RPBE and rev-vdW-DF2 are less sure here. Its own record lists a doubt.", "r²SCAN+rVV10": 6.4, "HSE06-D3(BJ)": 6.68, "rev-vdW-DF2": 5.13, "RPBE": 4.21, "ωB97M-V": 6.85}], "agreement": {"margin": 0.03, "all methods but RPBE": {"on_each_member's_sign": {"agree": 2, "disagree": 0}, "on_each_pair's_order": {"agree": 1, "disagree": 0}}, "all methods": {"on_each_member's_sign": {"agree": 2, "disagree": 0}, "on_each_pair's_order": {"agree": 1, "disagree": 0}}, "HSE06-D3(BJ) against r²SCAN+rVV10": {"on_each_member's_sign": {"agree": 2, "disagree": 0}, "on_each_pair's_order": {"agree": 1, "disagree": 0}, "mean_difference": 0.22, "mean_absolute_difference_as_percent_of_the_mean_size": 3.8, "mean_absolute_difference_in_changes_between_members_as_percent_of_their_mean_size": 8.8}, "rev-vdW-DF2 against r²SCAN+rVV10": {"on_each_member's_sign": {"agree": 2, "disagree": 0}, "on_each_pair's_order": {"agree": 1, "disagree": 0}, "mean_difference": -1.25, "mean_absolute_difference_as_percent_of_the_mean_size": 21.8, "mean_absolute_difference_in_changes_between_members_as_percent_of_their_mean_size": 3.7}, "ωB97M-V against r²SCAN+rVV10": {"on_each_member's_sign": {"agree": 2, "disagree": 0}, "on_each_pair's_order": {"agree": 1, "disagree": 0}, "mean_difference": 0.38, "mean_absolute_difference_as_percent_of_the_mean_size": 6.6, "mean_absolute_difference_in_changes_between_members_as_percent_of_their_mean_size": 10.3}, "RPBE against r²SCAN+rVV10": {"on_each_member's_sign": {"agree": 2, "disagree": 0}, "on_each_pair's_order": {"agree": 1, "disagree": 0}, "mean_difference": -2.24, "mean_absolute_difference_as_percent_of_the_mean_size": 39.2, "mean_absolute_difference_in_changes_between_members_as_percent_of_their_mean_size": 7.4}}}, {"quantity": "the energy of the whole removal from the bulk crystal, in eV", "methods_and_checks": ["A model of a step in thermal atomic layer etching. Materials and reagents are varied systematically, so this pair needn't be a known or workable etch. Each value is the energy of its equation's right side less the left, so a large positive one is a very unfavourable step. What isn't in square brackets is a gas. Each gas is the one written molecule, though some would condense or form dimers, as those of Al and Ga do strongly. Plane-wave PAW DFT, with no zero-point terms. Learned potentials proposed the structures, r²SCAN+rVV10 converged them, and any other method is a single point on those. RPBE has no dispersion term, so can put a state that dispersion binds, as it does a large adsorbed molecule, far too high. This sort missed our check against the temperatures at which chlorosilanes and TiCl₄ begin to etch fluoride powders, which tests only an order. Over 17 cases, the energy of an atom's whole removal from one flat face in r²SCAN+rVV10 put 28 of 38 like pairs (74%) in the measured order, where the mark was 75% and chance gives 50%. Those cases rest on seven slabs, and no other ligand or sort of surface was tested. With two or more ligands on the atom, one search alone can miss a far lower form. "], "members": [{"member": "1", "note": "[Ni's share of the crystal] + C₂H₆ → NiCl(C₂H₅) + HCl. In r²SCAN+rVV10 another spin of NiCl(C₂H₅) lies within 0.3 eV, which the other methods didn't calculate and may prefer. The Ni ion's spin changes, on which methods differ much.", "r²SCAN+rVV10": 4.23, "HSE06-D3(BJ)": 4.46, "rev-vdW-DF2": 3.1, "RPBE": 2.25, "ωB97M-V": 4.5}, {"member": "2", "note": "[Ni's share of the crystal] + 2 C₂H₆ → Ni(C₂H₅)₂ + 2 HCl. The Ni ion's spin changes, on which methods differ much. Its own record lists a doubt.", "r²SCAN+rVV10": 5.59, "HSE06-D3(BJ)": 5.94, "rev-vdW-DF2": 4.41, "RPBE": 3.71, "ωB97M-V": 6.01}], "agreement": {"margin": 0.03, "all methods but RPBE": {"on_each_member's_sign": {"agree": 2, "disagree": 0}, "on_each_pair's_order": {"agree": 1, "disagree": 0}}, "all methods": {"on_each_member's_sign": {"agree": 2, "disagree": 0}, "on_each_pair's_order": {"agree": 1, "disagree": 0}}, "HSE06-D3(BJ) against r²SCAN+rVV10": {"on_each_member's_sign": {"agree": 2, "disagree": 0}, "on_each_pair's_order": {"agree": 1, "disagree": 0}, "mean_difference": 0.29, "mean_absolute_difference_as_percent_of_the_mean_size": 5.9, "mean_absolute_difference_in_changes_between_members_as_percent_of_their_mean_size": 8.8}, "rev-vdW-DF2 against r²SCAN+rVV10": {"on_each_member's_sign": {"agree": 2, "disagree": 0}, "on_each_pair's_order": {"agree": 1, "disagree": 0}, "mean_difference": -1.16, "mean_absolute_difference_as_percent_of_the_mean_size": 23.5, "mean_absolute_difference_in_changes_between_members_as_percent_of_their_mean_size": 3.7}, "ωB97M-V against r²SCAN+rVV10": {"on_each_member's_sign": {"agree": 2, "disagree": 0}, "on_each_pair's_order": {"agree": 1, "disagree": 0}, "mean_difference": 0.345, "mean_absolute_difference_as_percent_of_the_mean_size": 7.0, "mean_absolute_difference_in_changes_between_members_as_percent_of_their_mean_size": 11.0}, "RPBE against r²SCAN+rVV10": {"on_each_member's_sign": {"agree": 2, "disagree": 0}, "on_each_pair's_order": {"agree": 1, "disagree": 0}, "mean_difference": -1.93, "mean_absolute_difference_as_percent_of_the_mean_size": 39.3, "mean_absolute_difference_in_changes_between_members_as_percent_of_their_mean_size": 7.4}}}]}